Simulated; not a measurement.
{"formula": "ScNiAuIn", "space_group": "F-43m", "property": "Bader charges", "method": {"name": "r²SCAN, with Bader's analysis of the density", "program": "our DFT code", "known_error": "In our tests on over 100 crystals, our DFT code's and VASP's mean charges of an element differed by 0.01 e in the median, and by about 0.3 e at most, in perchlorates, where our DFT code's match a calculation with all the electrons."}, "notes": ["A Bader charge is not an oxidation state: in a salt it's usually smaller, and in an alloy it also counts how the atoms share the space.", "Our own script averages the atoms' charges, and gives any maximum of the density on a bond between two like atoms of a non-metal or metalloid to those atoms.", "Electrons between the atoms, as in an electride, count as an atom's unless the density has a maximum there.", "The values leave out spin–orbit coupling."], "values": {"mean_charges_e": {"Sc": 1.59, "Ni": -0.62, "Au": -1.3, "In": 0.32}, "mean_basin_volumes_Å3": {"Sc": 10.6, "Ni": 16.8, "Au": 23.5, "In": 17.8}}, "structure": {"cell": {"a": 6.503}, "sites": [["Sc", "4a", 0, 0, 0], ["Ni", "4c", 0.25, 0.25, 0.25], ["Au", "4d", 0.75, 0.75, 0.75], ["In", "4b", 0.5, 0.5, 0.5]], "relaxed_in": "r²SCAN", "starting_structure": "a calculated one from the Alexandria database"}, "ground_state": {"method": "r²SCAN", "program": "our DFT code", "energy_above_hull_meV_per_atom": 101, "magnetic_order": "none"}, "run_times": {"this_property": ["Our DFT code, r²SCAN single point with Bader charges (4 atoms, 15×15×15 k-mesh): 19 s on 4 vCPUs (AMD EPYC)."]}}